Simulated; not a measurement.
{"formula": "Mg30ZnFeO32", "space_group": "P4/mmm", "property": "refractive index and optical absorption", "method": {"name": "r²SCAN+U by independent particles, moved to HSE06's gap, without excitons, local fields, phonons or spin–orbit coupling", "program": "dft", "known_error": "We have no test on magnets, and in our tests on 54 other crystals with direct gaps over 1.2 eV, it missed the refractive index measured below the gap by 3% on average."}, "notes": ["In a magnet one shift for all transitions is crude, and those within an ion's own shell, which colour many such crystals, are missing.", "The onsets share the error of HSE06's gap. In our tests on 44 magnetic insulators of 3d metals, HSE06 missed the measured gap, mostly an edge of absorption, by 0.7 eV on average, and was usually too wide.", "The remaining notes are on the crystal's structure and ground state.", "In our tests on oxides, the gap in r²SCAN with a U missed measured ones by 0.5 eV on average, and was about as often too wide as too narrow.", "r²SCAN+U can choose the wrong magnetic order, or give one to a crystal that really has none."], "caution": "The crystal's structure or ground state is in some doubt; see the notes after the results.", "values": {"refractive_index_at_long_wavelengths": 1.72, "electronic_permittivity": 2.97, "refractive_index_at_589_nm": 1.74, "birefringence_at_long_wavelengths": 0.002, "birefringence_at_589_nm": 0.002, "abbe_number": 58, "onset_of_direct_absorption_at_1_per_μm_eV": 5.95, "onset_above_band_gap_eV": 2.21, "onset_of_direct_absorption_at_10_per_μm_eV": 6.38, "direct_absorption_at_589_nm_per_μm": 0, "efficiency_of_an_ideal_solar_cell_0.5_μm_thick_by_direct_absorption_percent": 0.0}, "structure": {"cell": {"a": 8.419, "c": 8.431}, "sites": [["Mg", "1a", 0, 0, 0], ["Mg", "1c", 0.5, 0.5, 0], ["Mg", "2e", 0, 0.5, 0.5], ["Mg", "2f", 0, 0.5, 0], ["Mg", "4j", 0.25, 0.25, 0], ["Mg", "4k", 0.2493, 0.2493, 0.5], ["Mg", "8s", 0.25, 0, 0.25], ["Mg", "8t", 0.25, 0.5, 0.2495], ["Zn", "1b", 0, 0, 0.5], ["Fe", "1d", 0.5, 0.5, 0.5], ["O", "2g", 0, 0, 0.2471], ["O", "2h", 0.5, 0.5, 0.2434], ["O", "4i", 0, 0.5, 0.2497], ["O", "4l", 0.25, 0, 0], ["O", "4m", 0.2525, 0, 0.5], ["O", "4n", 0.2491, 0.5, 0], ["O", "4o", 0.2466, 0.5, 0.5], ["O", "8r", 0.25, 0.25, 0.2505]], "relaxed_in": "r²SCAN+U (U = 2.5 eV on Fe)", "starting_structure": "a calculated one from the Materials Project"}, "ground_state": {"method": "r²SCAN+U", "program": "dft", "energy_above_hull_meV_per_atom": 5, "magnetic_order": "ferromagnetic", "kind_of_order_is_decided_in_this_method": false}, "notes_on_the_results": {"notes": ["Every transition is moved up by 0.53 eV, which makes the least direct gap 3.79 eV, as in HSE06. The band gap in HSE06 is 3.74 eV, and without phonons nothing is absorbed between the two. The calculated cell is nearly 32 copies of a smaller one, whose bands it folds together, so the least direct gap here may be an indirect gap of that smaller cell.", "The transition across r²SCAN+U's least direct gap, at M in this cell's folded zone, is forbidden or nearly so: its Kane energy 2|p|²/m is under 0.01 eV. No transition at that point up to 3.0 eV higher has a mean Kane energy of 1 eV.", "Direct absorption that is under 1 per μm, but can still matter in a thick piece, begins at the least direct gap of 3.79 eV.", "The polarisations' onsets lie close together: their spread, from where one reaches 1 per μm to where all do, is 0.01 eV.", "Up to 11 eV, the mean ε₂, smoothed by 0.1 eV, has a peak of 3.0 at 10.4 eV.", "The remaining notes are on the crystal's structure and ground state.", "The lowest calculated mixture of competing phases rests on the fitted energy of Fe, with which that metal's compounds are usually off by 0.1 eV for each of its atoms, and seldom by over 0.3. Alloys and other metal-rich compounds of Fe are left out in r²SCAN+U, and one of them might lower the mixture.", "The magnetic order is undecided, since the lowest states are too close to rank with confidence. The spins lie 8.4 Å or more apart and hardly couple, so they would be paramagnetic at all but the lowest temperatures."]}, "run_times": {"this_property": ["HSE06 single point with band energies, 2 runs (64 atoms, 8 k-points, bands at 2 k-points, spin-polarised): 35 to 53 s each on 32 vCPUs (AMD EPYC).", "PBEsol+U single point, 2 runs (64 atoms, 4 k-points, spin-polarised): 17 to 58 s each on 4 vCPUs (Intel Xeon).", "PBEsol+U search for the lowest filling of the orbitals (64 atoms, 4 k-points, spin-polarised, light settings): 63 s on 16 vCPUs (Intel Xeon).", "r²SCAN+U single point with independent-particle optics (64 atoms, 96 k-points, 48-point k-mesh for the optics, 416 bands, k·p interpolation between the k-points, spin-polarised): 3.2 min on 16 vCPUs (AMD EPYC).", "r²SCAN+U single point with independent-particle optics (64 atoms, 96 k-points, 1 k-point for the optics, 93 empty bands, spin-polarised): 2.3 min on 16 vCPUs (AMD EPYC).", "Together these used 2.6 vCPU-hours."]}}